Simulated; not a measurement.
{"fragment": "CH3CH(CH3)OH", "formula": "C3H8O", "covered_by": "F*, 12 in the cell, or 11.8 a nm²", "face": "Ru(0001)", "about": "Part of a network of reactions for the thermal atomic layer deposition of Ru on itself. The slab was cut from the crystal at rev-vdW-DF2's lattice (a = 2.711, c = 4.276 Å), and is 6.4 Å thick, with its lowest 50% of atoms held. In rev-vdW-DF2's tests of this slab with Cl, CO and an adatom, a finer k-mesh than the energies' moved an energy of adsorption by up to 0.01 eV (0.5%), a wider cell (where the site was the same) by 0.01 eV (0.6%), and more held layers by 0.07 eV (3.3%), where the percentages are of those energies' mean size.", "method": "Plane-wave PAW DFT in our DFT code. rev-vdW-DF2 made the structures and vibrations, from starts that learned potentials proposed, and r²SCAN+rVV10, optB88-vdW and RPBE are single points on those structures. optB88-vdW is close kin to rev-vdW-DF2, so their agreement shows little. RPBE has no dispersion, so it binds large fragments too weakly, to the slab and to each other. A star marks what is adsorbed. Energies are electronic, with no zero-point energy unless they say so. PET-MAD ran with D3 dispersion. The slab is Ru64, with its lowest 32 atoms held, in a cell of 1.02 nm² by 25 Å, with a dipole correction. Its k-mesh is 2×2 shifted for structures and 3×3 shifted for energies, which are extrapolated from a Gaussian smearing of 0.2 eV. Each energy had a search for lower electronic states. rev-vdW-DF2's also tested for a magnet, and the other methods have spin only where it found one. In a bond or a structure the slab's atoms are marked (s) and the layer's (l), and z is from the slab's highest atom under the layer alone. Atoms count as bonded within 1.22 times the sum of their covalent radii plus 0.1 Å, and hollows of different stacking aren't told apart. Wavenumbers are with the slab held still, so by the reduced mass the stretch of a bond to one of its atoms is too low, by up to about half where that atom is much the lighter. The layer is held still too, so the stretch of a heavy atom's bond to one of its light atoms can be several times too low. The layer's copies are spectators, and whatever the equation names is added to them. Every structure has that same count, which stay whole on the slab but are arranged anew, and its energy is taken against the layer alone, as its own search arranged it, which needn't be the lowest way. What is added can squeeze the spectators into the rest of a small cell, which can cost more than on a wide face at this coverage. Only a metal atom that is added, bare or in a complex, may bond to spectators, and not if one of its ligands is their like. Any other bond to one counts as another species, and so as another step. Whether such a layer would form, or last at a process's temperature, isn't tested here.", "the_layer_alone_in_rev-vdW-DF2": {"copies_by_their_bonds": {"F to 3 Ru": 8, "F to 1 Ru": 4}}, "known_errors": ["Against 9 binding energies of H, O and small molecules on Ru, Rh and Ir, derived from measurements, the mean absolute error was 0.33 eV (29% of the mean size) in rev-vdW-DF2, 0.49 (43%) in r²SCAN+rVV10, 0.33 (29%) in optB88-vdW and 0.29 (25%) in RPBE. In rev-vdW-DF2, all of them were too strong. RPBE's error is mostly that of NH₃ and two alkanes, which it binds too weakly or not at all. In rev-vdW-DF2, 7 differences between them of over 0.2 eV (0.61 on average) were 25% off, and 100% had the right sign. So rev-vdW-DF2 missed our pass mark (0.2 eV and 25%, with differences under 50% off and 85% right in sign). Trends between faces are barely tested. No measured case had a halogen, a precursor or a large ligand, or was on Mo or a compound.", "That check is of clean faces. Among spectators only two values were checked, water's binding among O on Ru and CO's barrier to burning among O on Rh (with 0.44 of a layer, against the measured 0.5), and the mean absolute error was 0.18 eV (20% of the mean size) in rev-vdW-DF2, 0.33 (37%) in r²SCAN+rVV10, 0.18 (21%) in optB88-vdW and 0.27 (30%) in RPBE. These are too few for a pass.", "A lower arrangement may exist. A fragment that is no step's reactant has seldom had such a start.", "Of 161 random states and tops on covered faces, a search twice as long from another seed found one lower by over 0.1 eV for 29 (18%), by 1.12 eV at most, and only a higher one for 25. It found one for 1 of the 2 that had none.", "In 14 random cases with no spin in the narrower cells, VASP's r²SCAN+rVV10 gave the saddles' heights over their two ends within 0.008 eV of this program's on average (1.0% of their mean size), and 0.04 eV at worst."], "search": "The learned potential PET-MAD relaxed 72 starts, and then 32 changes to the lowest. Another learned potential relaxed the lowest again. DFT relaxed 4 of the proposed structures.", "reaction": "CH3CH(CH3)OH(g) → CH3CH(CH3)OH*", "its_energy_eV": {"covered": {"rev-vdW-DF2": -1.56, "r²SCAN+rVV10": -1.68, "optB88-vdW": -1.68, "RPBE": -0.43, "range": "1.25 eV, 93% of their mean size (0.12 eV without RPBE)", "signs": "agree"}, "clean": {"rev-vdW-DF2": -0.91, "r²SCAN+rVV10": -1.1, "optB88-vdW": -0.97, "RPBE": -0.02}}, "rise_from_the_clean_face_eV": {"rev-vdW-DF2": -0.65, "r²SCAN+rVV10": -0.57, "optB88-vdW": -0.72, "RPBE": -0.41, "range": "0.31 eV, 53% of their mean size (0.15 eV without RPBE)", "signs": "agree"}, "in_rev-vdW-DF2": {"bonded": "O to 1 Ru", "bonded_on_the_clean_face": "O to 1 Ru", "bonds_to_the_slab_Å": {"O11–Ru(s)": [2.09]}, "own_bonds_Å": {"C1–C5": 1.51, "C5–C7": 1.51, "C5–O11": 1.51}, "bader_charge_e": 0.26, "bader_charges_e": {"C1": 0.02, "C5": 0.36, "C7": 0.03, "O11": -1.04}, "work_function_eV": {"the_layer_alone": 7.5, "with_it": 6.59}, "wavenumbers_cm-1": "56 95 109 142 178 228 243 301 392 411 535 642 736 869 907 921 1058 1126 1150 1296 1311 1354 1369 1397 1423 1430 1445 1454 2946 2953 3010 3017 3034 3052 3058 3079", "to_the_nearest_spectators_Å": ["H12–F(l) 1.57", "H6–F(l) 2.15", "H6–F(l) 2.21"], "structure_Å": "C1 0.00 0.00 4.31; H2 0.14 -0.51 5.27; H3 -0.97 -0.30 3.89; H4 -0.01 1.08 4.51; C5 1.14 -0.39 3.40; H6 1.09 -1.45 3.13; C7 2.51 -0.03 3.94; H8 3.31 -0.34 3.26; H9 2.66 -0.56 4.89; H10 2.60 1.05 4.12; O11 0.94 0.34 2.09; H12 0.39 1.17 2.26; Ru(s) 0.95 0.04 0.02; F(l) -0.37 2.50 1.91; F(l) 2.49 -2.46 1.86; F(l) -0.43 -2.45 1.88"}, "run_times": ["a search for a fragment's layers with the learned potential PET-MAD (88 atoms): 1,569 s on 16 vCPUs (AMD EPYC).", "anneals by molecular dynamics, and relaxations with a learned potential, and not DFT (76 atoms): 120 s on one shared H100.", "relaxations with a learned potential, and not DFT, 2 runs (76 to 88 atoms): 2 s each on one shared H100.", "rev-vdW-DF2 relaxation of a slab in our DFT code, 8 runs (76 to 88 atoms): 44 to 266 s each on 16 vCPUs (AMD EPYC, Intel Xeon).", "rev-vdW-DF2 single point on a slab in our DFT code, with a search for lower electronic states, 4 runs (76 to 88 atoms): 115 to 1,013 s each on 16 vCPUs (AMD EPYC, Intel Xeon).", "a search for a fragment's poses with the learned potential PET-MAD (76 atoms): 499 s on 16 vCPUs (AMD EPYC).", "a search for a fragment's poses among spectators with the learned potential PET-MAD (88 atoms): 332 s on 16 vCPUs (Intel Xeon).", "r²SCAN+rVV10 single point on a slab in our DFT code, with a search for lower electronic states, 2 runs (76 to 88 atoms): 130 to 217 s each on 16 vCPUs (AMD EPYC).", "optB88-vdW single point on a slab in our DFT code, with a search for lower electronic states, 2 runs (76 to 88 atoms): 159 to 162 s each on 16 vCPUs (Intel Xeon).", "RPBE single point on a slab in our DFT code, with a search for lower electronic states, 2 runs (76 to 88 atoms): 51 to 72 s each on 16 vCPUs (AMD EPYC, Intel Xeon).", "rev-vdW-DF2 force constants of an adsorbate by finite differences in our DFT code, 2 runs (88 atoms): 625 to 934 s each on 16 vCPUs (AMD EPYC, Intel Xeon)."]}